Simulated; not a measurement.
{"formula": "SrIrGa6", "space_group": "P4/mmm", "property": "relaxed structure and formation energy", "method": {"name": "r²SCAN", "program": "dft", "known_error": "On alloys and other crystals with few anions or none in our tests, it missed measured formation enthalpies by 0.05 eV per atom and volumes by 1.5% on average. Its competing phases and elements may have used one too. Put on one zero, their energies agreed within 0.13 meV per atom in nine of ten, but about one magnetic run in fifty ended in another state."}, "notes": ["A learned potential took the relaxation's first steps, and DFT finished it. No distortion of lower symmetry was looked for, except any that an order of spins or orbitals brings, so the crystal may be unstable against one.", "The values with spin–orbit coupling rest on a further run, with no atom moved. All the others leave it out.", "The hull is built from a list of measured and predicted phases of these elements, in the same method. Most of those were relaxed by a learned potential and then loosely by DFT, which in a few left the potential's cell as it was.", "In our tests the cohesive energies of 22 transition metals missed by 0.4 eV per atom on average, and a compound carries its elements' errors in proportion.", "The states at the Fermi level are averaged over about 0.1 eV.", "A label such as Ga1 counts that element's sites, in the structure's order.", "Our list of phases has no other structure of this formula, so none was compared."], "values": {"formation_energy_eV_per_atom": -0.474, "energy_above_hull_meV_per_atom": 16, "cohesive_energy_eV_per_atom": 3.72, "band_gap_eV": 0.0, "states_at_fermi_level_per_eV_per_atom": 0.33, "unenhanced_sommerfeld_coefficient_mJ_per_K2_per_mol_of_atoms": 0.78, "density_g_per_cm3": 7.53, "volume_Å3_per_atom": 19.25, "magnetic_order": "none", "formation_energy_with_spin_orbit_eV_per_atom": -0.468, "band_gap_with_spin_orbit_eV": 0.0, "states_at_fermi_level_with_spin_orbit_per_eV_per_atom": 0.34, "dimensions_of_bonding": 3, "is_polar": false, "nearest_neighbours_Å": {"Ga–Ga": 2.47, "Ir–Ga": 2.55, "Sr–Ga": 3.29}, "neighbours": {"Sr": "16 Ga (8 at 3.29 and 8 at 3.51 Å)", "Ir": "8 Ga at 2.55 Å [cube]", "Ga1": "5 Ga (1 at 2.47 and 4 at 2.65 Å) and 4 Sr at 3.29 Å", "Ga2": "2 Ir at 2.55 Å, 7 Ga (2 at 2.65, 1 at 2.74 and 4 at 3.05 Å) and 2 Sr at 3.51 Å"}, "lowest_mixture_of_other_formulas": [{"formula": "SrGa4", "space_group": "I4/mmm", "share_of_atoms": 0.571, "formation_energy_eV_per_atom": -0.479, "structure_is_from": "the Materials Project"}, {"formula": "Ir4Ga9", "space_group": "I4_1/acd", "share_of_atoms": 0.353, "formation_energy_eV_per_atom": -0.486, "structure_is_by_analogy": true}, {"formula": "Sr2Ir3Ga9", "space_group": "C2/c", "share_of_atoms": 0.076, "formation_energy_eV_per_atom": -0.584, "structure_is_from": "Alexandria"}], "energy_above_that_mixture_meV_per_atom": 16}, "structure": {"cell": {"a": 4.311, "c": 8.286}, "sites": [["Sr", "1a", 0, 0, 0], ["Ir", "1b", 0, 0, 0.5], ["Ga", "2h", 0.5, 0.5, 0.1493], ["Ga", "4i", 0, 0.5, 0.3345]], "relaxed_in": "r²SCAN", "before_relaxation": {"source": "a calculated one from the Alexandria database", "space_group": "P4/mmm", "cell": {"a": 4.376, "c": 8.294}, "sites": [["Sr", "1a", 0, 0, 0], ["Ir", "1b", 0, 0, 0.5], ["Ga", "2h", 0.5, 0.5, 0.1495], ["Ga", "4i", 0, 0.5, 0.3331]]}}, "notes_on_the_results": {"notes": ["The formation energy is relative to fcc Sr (ferromagnetic in r²SCAN, unlike the real metal; the moments lower it by about 8 meV per atom), fcc Ir and α-Ga.", "The relaxed crystal is itself among the listed phases, one from Alexandria.", "No moments survive from a start with parallel spins."]}, "run_times": {"relaxation_and_ground_state": ["The learned potential PET-MAD, first guess at the structure, which DFT may not use (8 atoms): 17 s on 4 vCPUs (AMD EPYC).", "r²SCAN single point, 4 runs (8 atoms): from 8 s (192 k-points, light settings) to 17 s (576 k-points) on 4 vCPUs (AMD EPYC), summing to 49 s.", "r²SCAN relaxation (8 atoms, 294 k-points, 5 steps): 16 s on 4 vCPUs (AMD EPYC).", "r²SCAN relaxation (8 atoms, 576 k-points, 5 steps): 10 s on 16 vCPUs (AMD EPYC).", "r²SCAN single point with band energies (8 atoms, 294 k-points, bands at 152 k-points): 23 s on 4 vCPUs (AMD EPYC).", "r²SCAN single point with density of states (8 atoms, 128 k-points, 1,024-point k-mesh for the density of states): 18 s on 4 vCPUs (AMD EPYC).", "r²SCAN+SOC single point with density of states (8 atoms, 128 k-points, 1,024-point k-mesh for the density of states): 17 s on 16 vCPUs (AMD EPYC).", "Together these used 15 vCPU-minutes."]}}